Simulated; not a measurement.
{"formula": "NaCl", "space_group": "Fm-3m", "property": "the elastic constants, and the bulk, shear and Young's moduli", "method": {"name": "small strains, starting from the crystal as relaxed in PBE", "program": "our DFT code", "run_in": "PBE", "as_run": ["Our DFT code strained the relaxed crystal, in PBE."], "in_general": "The cell is strained slightly along each independent direction, its atoms are relaxed, and the elastic constants are read from the stresses, in the ground state's own method and magnetic order. The moduli are Hill's means for a dense polycrystal at 0 K. They say how a perfect crystal gives at first, and nothing of when it yields or breaks. Our DFT code, VASP or ABINIT gives the forces and stresses, and our own scripts fit the constants to them. Outside our DFT code they also relax the atoms, and they correct VASP's stress for its cutoff."}, "notes": ["Our DFT code strained the relaxed crystal, in PBE."], "values": {"bulk_modulus_in_GPa": 24, "shear_modulus_in_GPa": 14, "Young's_modulus_in_GPa": 36}, "structure": {"cell": {"a": 5.696}, "sites": [["Na", "4a", 0, 0, 0], ["Cl", "4b", 0.5, 0.5, 0.5]], "relaxed_in": "PBE", "starting_structure": "a measured one from the Crystallography Open Database"}, "notes_on_the_results": {"notes": ["Elastic constants in GPa (atoms relaxed under strains of about 1%): C₁₁ = 47.3, C₁₂ = 11.9, C₄₄ = 12.4.", "A polycrystal, by Hill's mean: bulk modulus 23.7 GPa, shear modulus 14.3 GPa, Young's modulus 35.7 GPa, Poisson's ratio 0.25."]}, "run_times": {"this_calculation": ["Our DFT code, PBE relaxation in a fixed cell for the elastic constants, 2 runs (2 atoms, 7×7×7 k-mesh, 1 step): 1 s each on 4 vCPUs (Intel Xeon)."]}}